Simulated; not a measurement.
{"formula": "Fe2NiSi", "space_group": "F-43m", "property": "surface energy and work function", "of": {"face": "(1 1 1)", "terminations": ["Fe, with Si at 0.81 Å beneath it as cut", "Fe, with Ni at 0.81 Å beneath it as cut"]}, "method": {"name": "r²SCAN on a slab", "program": "dft", "known_error": "In our r²SCAN tests on four faces of Fe and Ni, work functions were 0.25 to 1.0 eV too low, and Fe's mean surface energy matched measurement; other magnets' are untested."}, "notes": ["The slab was started in the crystal's magnetic order, and no other was tried at the face.", "The surface stress is rough: in our test on one face of a metal, it went from 0.8 to 1.9 N/m with the mesh and the thickness.", "The moments are sizes, for each element's outermost atoms, however deep those lie. Each is within a sphere whose radius is about 0.4 of its atom's shortest bond, so a change in that bond at the face changes the value by that alone.", "The cut breaks 29.2 Fe–Ni (2.44 to 2.81 Å), 29.2 Fe–Si (2.44 to 2.81 Å), 21.9 Fe–Fe (2.44 Å) and 7.3 Ni–Si (2.44 Å) bonds per nm², for the two new faces together.", "The slab's two sides differ, so its energy and stress are their means, and any pair of numbers is in the order of the terminations.", "The slab is bare and stoichiometric. A learned potential (PET-OMat) chose its cut and starting positions, from which r²SCAN relaxed it, with its middle held. A reconstruction may have been missed, and no other thickness was tried.", "The remaining notes are on the crystal's structure and ground state.", "r²SCAN puts the magnetic metals Cr, Fe and Co too low in energy beside many of their compounds, so one that has been made can seem unstable, most of all where that element is among its competing phases.", "r²SCAN can give a metal moments that are too large, or that the real one lacks, and can choose the wrong order."], "structure": {"cell": {"a": 5.624}, "sites": [["Fe", "4a", 0, 0, 0], ["Fe", "4c", 0.25, 0.25, 0.25], ["Ni", "4b", 0.5, 0.5, 0.5], ["Si", "4d", 0.75, 0.75, 0.75]], "relaxed_in": "r²SCAN", "starting_structure": "a calculated one from the Materials Cloud three-dimensional crystals database, as copied in the data set Massive Atomic Diversity", "slab": {"atoms": 16, "thickness_A": 13.0, "surface_cell": {"a": 3.98, "b": 3.98, "gamma": 120.0}}}, "values": {"mean_surface_energy_J_per_m2": 2.37, "work_function_eV": [3.56, 3.86], "mean_tensile_surface_stress_averaged_over_directions_N_per_m": 2.7, "outer_atoms_move_out_from_slab_middle_A": [{"Fe": -0.12}, {"Fe": -0.07}], "moment_within_spheres_of_topmost_atoms_μB": [{"Fe": 2.64, "Ni": 0.44}, {"Fe": 3.2, "Ni": 0.67}], "their_moment_within_spheres_in_the_crystal_μB": [{"Fe": 2.09, "Ni": 0.58}, {"Fe": 2.9, "Ni": 0.58}]}, "ground_state": {"method": "r²SCAN", "program": "dft", "energy_above_hull_meV_per_atom": 13, "magnetic_order": "ferromagnetic"}, "notes_on_the_results": {"notes": ["Another cut of this face gives 2.51 J/m², as the mean of its two sides."]}, "run_times": {"this_property": ["The learned potential PET-OMat, first guess at the structure, which DFT may not use (4 atoms): 7 s on 4 vCPUs (AMD EPYC).", "The learned potential PET-OMat, screening and relaxations of candidate slabs, 3 runs (at most 96 atoms): from 26 s (1 face) to 80 s (7 faces) on 16 vCPUs (AMD EPYC), summing to 2.4 min.", "r²SCAN relaxation in a fixed cell, 5 runs (spin-polarised, cell with vacuum): from 29 s (16 atoms, 100 k-points, 4 steps) to 2.6 min (32 atoms, 60 k-points, 5 steps) on 16 vCPUs (AMD EPYC), summing to 6.8 min.", "r²SCAN single point, 7 runs (spin-polarised): from 28 s (16 atoms, 196 k-points, cell with vacuum) to 3.1 min (32 atoms, 112 k-points, cell with vacuum) on 16 vCPUs (AMD EPYC), summing to 11 min.", "r²SCAN single point, 3 runs (4 atoms, spin-polarised): from 83 s (3,920 k-points) to 4.0 min (4,620 k-points) on 4 vCPUs (AMD EPYC), summing to 7.1 min.", "Together these used 5.8 vCPU-hours.", "These runs were for 5 cuts of its faces together."]}}